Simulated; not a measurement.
{"formula": "CaMnSi", "space_group": "P4/nmm", "property": "magnetocrystalline anisotropy and orbital moments", "method": {"name": "r²SCAN with spin–orbit coupling, in the projected form, by second variation", "program": "dft", "known_error": "On insulators with first-row d³ or high-spin d⁵ ions in our tests, it missed the measured anisotropy by up to 0.35 meV per magnetic atom. On eight of those in the DFT code, second variation missed by up to 0.13 meV, which was half of that crystal's measured value, and gave the wrong sign for one with a tiny anisotropy. r²SCAN has no unique form for spins that can tilt. On 60 random magnets with small cells, in the DFT code but with older PAW data and coarser k-meshes, the spin–orbit part in its multicollinear form, which we trust less, differed from the projected form's by a median of 21%, and had the other sign for 6. In the projected form, second variation came within 10% of self-consistent runs for 56 of the 58 of those that had both."}, "notes": ["These values belong to the calculated collinear order, which may well not be the real one, and another order would have others.", "In the calculated order, spins are opposed in all of the Mn–Mn pairs at 2.97 Å and in none at 4.20 Å. The real crystal's pattern can be another.", "The anisotropy is for 0 K, and includes the dipolar energy. We haven't tested the orbital moments against measurements.", "The remaining notes are on the crystal's structure and ground state.", "r²SCAN can choose the wrong magnetic order, or give one to a crystal that really has none."], "caution": "Some of these results are doubtful; see the notes after them.", "values": {"anisotropy_constant_MJ_per_m3": 0.28, "anisotropy_energy_meV_per_magnetic_atom": 0.11, "easy_axis": "c", "direction_is_clear_of_the_known_error": false, "orbital_moments_μB": {"spins along c": {"Mn": 0.009}, "spins along a": {"Mn": 0.01}}}, "structure": {"origin_choice": 2, "cell": {"a": 4.198, "c": 7.062}, "sites": [["Ca", "2c", 0.25, 0.25, 0.3326], ["Mn", "2a", 0.75, 0.25, 0], ["Si", "2c", 0.25, 0.25, 0.7908]], "relaxed_in": "r²SCAN", "starting_structure": "a measured one from the Crystallography Open Database"}, "measured": ["The measured direction of the moments is along c, by neutron diffraction (Welter et al., Solid State Communications, 1996).", "A measured direction is that of the real order, which may not be the calculated one, and can change with temperature."], "ground_state": {"method": "r²SCAN", "program": "dft", "energy_above_hull_meV_per_atom": 0, "magnetic_order": "antiferromagnetic"}, "notes_on_the_results": {"notes": ["Spin–orbit coupling is added to the collinear state by second variation. In r²SCAN the spin moments within atomic spheres are Mn ±3.75 μB. Without spin–orbit coupling, and on a rough k-mesh, the gap is about 0.1 eV.", "The easy axis comes out as c. Spins at right angles to it, along a, cost 0.110 meV per magnetic atom more, so K = 0.283 MJ/m³, to within about 0.001 from the k-points and their smearing. In our tests on insulators semilocal functionals have missed by as much as this K, so which direction is easiest is in some doubt.", "In meV per magnetic atom, the energy along a less that along c is made of +0.049 from spin–orbit coupling in second variation and +0.061 from the dipolar fields between the atoms (without a sample's shape). Half the change in each element's spin–orbit energy is Ca +0.005, Mn +0.040, Si +0.003. That splits what two elements cause together equally between them, and would add up to the first part if second order were exact.", "Orbital moments are means over a site's atoms, projected on orthogonalised (Löwdin) atomic orbitals, in second variation, and positive where parallel to the atom's spin.", "The dipolar part is summed over the spin density of the run without spin–orbit coupling. It leaves out each atom's field on itself, taking an atom to be all the points that lie nearest to it. With touching spheres as the atoms, it would be +0.062 meV per magnetic atom, in place of +0.061.", "In its projected form, r²SCAN sees the spin density only along the direction that is being tested, so a tilt of the spins away from that direction has no exchange field.", "The finest k-mesh has 784 points, with a smearing of 0.05 eV. The directions are compared by their free energies at that smearing. The PAW data and the cutoff, of 528 eV, are the defaults of the DFT code.", "The remaining notes are on the crystal's structure and ground state.", "Calculated moments can open a gap as narrow as this crystal's in one that is really a metal, as r²SCAN's do in TaSe₂, though a real gap may also be wider."]}, "run_times": {"this_property": ["r²SCAN single point (12 atoms, 98 k-points, spin-polarised): 12 s on 4 vCPUs (Intel Xeon).", "NumPy and SciPy, dipolar sum over the spin density: 5 s on 4 vCPUs (Intel Xeon).", "r²SCAN single point with force-theorem magnetic anisotropy, continued from the converged state, 2 runs (12 atoms, 98 k-points, spin-polarised): 2.8 min and 4.9 min (784-point k-mesh for the non-self-consistent bands) on 4 vCPUs (Intel Xeon).", "Together these used 32 vCPU-minutes."]}}